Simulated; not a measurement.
{"molecule": "CClI", "what": "The cross section and rate for the ionisation of chloroiodomethylene by electrons, with its polarisability, in the gas", "formula": "CClI", "about": "Each species is calculated as one molecule in vacuum, in its lowest form found. Molecules are chosen to fill series, and some have never been made.", "series": ["The ions of MClI, in the gas", "The ions of CIX, in the gas", "The ions of CClX, in the gas", "The ions of CHₙClI, in the gas", "The ions of CFₙClI, in the gas", "The ions of CClₙI, in the gas", "The ions of CCl₂₋ₙIₙ, in the gas", "The ions of CClBrₙI, in the gas", "The ions of CClIₙ, in the gas"], "method": {"structure": "The lowest form found of the neutral, a singlet, from starts that the learned potential OrbMol-v2 proposed. It was relaxed in ωB97X-D3(BJ), in PySCF.", "cross_section": "The binary-encounter-Bethe (BEB) model of Kim and Rudd (Phys. Rev. A 50, 3954), a formula with no fitted constant, on the binding and kinetic energies of Hartree–Fock orbitals from PySCF 2.15.1. Those are in def2-TZVP. The level with the largest share (83%) of the orbital that ωB97X-D3(BJ)'s ion lacks is moved to ωB97M-V's vertical ionisation energy, as is any that lies above that, and the others keep Hartree–Fock's energies, which are often too deep. The rates depend strongly on those levels, so they're rougher than the peak. It's the total over all the ions that a collision gives, but leaves out excitation followed by autoionisation. Orbitals of like energies are listed together. Atoms beyond Ne have that basis uncontracted, and SBKJC core potentials, after Huo and Kim (Chem. Phys. Lett. 319, 576). Ionisation from those cores is left out.", "on_G₀W₀'s_levels": "The same sum, on ωB97X-D3(BJ)'s orbitals in that basis, with their binding energies from PySCF's G₀W₀ (density-fitted, by analytic continuation), and with no level moved. Each estimates a band of the photoelectron spectrum, without spin–orbit coupling, though beyond about 20 eV a real band often breaks up into satellites. Levels that DFT puts deeper than 40 eV only keep DFT's energies, and are marked so. A level's make-up is Löwdin's, in the free atoms' orbitals.", "dipole_and_polarisability": "ωB97M-V without its VV10 term, in PySCF, with all electrons in x2c-TZVPPall and diffuse functions. The polarisability is the electronic part alone, from the dipole in small static fields."}, "checks_against_measurements": ["On 13 measured peak cross sections of main-group molecules (etchants, CO2 and halides of Si, Ga, Ge and Sn), BEB on Hartree–Fock's levels is off by a mean of 1.54 Å² (20.6%), and it misses the limits that were set beforehand (20% in values, 50% in their differences, and 85% of those with the right sign). Its mean signed error is -9.8%, and its largest is 3.71 Å². Its differences between related molecules are 38% off, and 10 of the 11 that are clearly not zero have the right sign. On those 13, BEB on G₀W₀'s levels is off by 22.7%, and misses the limits too. On 7 more (alcohols, oxides of nitrogen and C2H2), which are too few to judge, the two are off by 12.5% and 20.6%, or 16.1% and 19.5% with a rough value for SiMe4.", "The rates, and the cross sections away from the peak, aren't checked.", "On 240 measured photoelectron bands up to 20 eV, of 50 small closed-shell molecules with no metal (matched in order), G₀W₀ is off by a mean of 0.24 eV (1.6%) and at most 1.0 eV, which passes the limit of 3% that was set beforehand. On 58 measured first bands of closed shells, many with heavy atoms, G₀W₀ is off by a mean of 0.15 eV (1.3%) and at most 0.5 eV, which passes the limit of 3% that was set beforehand. Radicals' aren't checked.", "On 16 measured polarisabilities (of hydrides, halides, three metallocenes and OsO4), ωB97M-V is off by a mean of 0.31 Å³ (3.6%), which passes the limit of 6% that was set beforehand, as do its trends. It had no case like this one, so this counts as unchecked."], "vertical_ionisation_energy_eV": {"ωB97M-V": 9.27, "PBE0-D3(BJ)": 9.13, "r²SCAN-D4": 9.03, "B2GP-PLYP-D3(BJ)": 9.14, "CCSD(T)": 9.22}, "Hartree–Fock_orbitals_[binding_eV,kinetic_eV,electrons]": [[9.9, 24.2, 2, "moved to the ionisation energy"], [10.8, 21.2, 2], [10.9, 14.3, 2], [14.6, 22.0, 2], [15.0, 26.5, 2], [15.4, 22.9, 2], [21.1, 29.1, 2], [26.1, 15.8, 2], [32.6, 18.8, 2], [310.1, 436.7, 2]], "BEB_cross_section_Å²": {"10 eV": 0.134, "12 eV": 0.848, "15 eV": 2.23, "20 eV": 4.67, "30 eV": 7.66, "50 eV": 9.73, "70 eV": 9.9, "100 eV": 9.3, "200 eV": 7.0, "500 eV": 3.94, "1000 eV": 2.35}, "its_peak": {"eV": 63, "Å²": 9.94}, "BEB_rate_coefficient_for_Maxwellian_electrons_m³_per_s": {"kT = 2 eV": {"value": 4.1e-16, "with_the_methods'_highest_and_lowest_ionisation_energies": [4.1e-16, 4.5e-16]}, "kT = 3 eV": {"value": 3e-15, "with_the_methods'_highest_and_lowest_ionisation_energies": [3e-15, 3.2e-15]}, "kT = 5 eV": {"value": 1.7e-14, "with_the_methods'_highest_and_lowest_ionisation_energies": [1.7e-14, 1.8e-14]}, "kT = 10 eV": {"value": 8e-14, "with_the_methods'_highest_and_lowest_ionisation_energies": [8e-14, 8.2e-14]}}, "on_G₀W₀'s_levels": {"G₀W₀_levels_[binding_eV,kinetic_eV,electrons,make-up]": [[9.4, 28.9, 2, "35% I 5p, 33% C 2p"], [10.4, 18.5, 2, "72% I 5p, 22% Cl 3p"], [10.7, 15.3, 2, "83% I 5p"], [13.8, 25.2, 2, "54% Cl 3p, 22% C 2p"], [13.9, 22.4, 2, "74% Cl 3p, 20% C 2p"], [14.6, 24.0, 2, "38% Cl 3p, 26% I 5p"], [18.9, 30.4, 2, "30% Cl 3p, 28% C 2s"], [22.7, 14.9, 2, "65% I 5s"], [27.6, 19.2, 2, "64% Cl 3s"], [283.6, 435.9, 2, "100% C 1s", "DFT's"]], "BEB_cross_section_Å²": {"10 eV": 0.096, "12 eV": 0.904, "15 eV": 2.46, "20 eV": 5.09, "30 eV": 8.36, "50 eV": 10.5, "70 eV": 10.7, "100 eV": 10.0, "200 eV": 7.49, "500 eV": 4.2, "1000 eV": 2.5}, "its_peak": {"eV": 62, "Å²": 10.7}, "BEB_rate_coefficient_for_Maxwellian_electrons_m³_per_s": {"kT = 2 eV": 4.3e-16, "kT = 3 eV": 3.2e-15, "kT = 5 eV": 1.9e-14, "kT = 10 eV": 8.7e-14}, "agreement": "Its first level, at 9.40 eV, is 1% above ωB97M-V's vertical ionisation energy without its spin–orbit shift. Its peak is 8% above that on Hartree–Fock's levels, and its rate at kT = 3 eV is 8% above theirs."}, "in_ωB97M-V": {"dipole_moment_D": 1.19, "mean_polarisability_Å³": 9.7}, "atoms_in_ωB97X-D3(BJ)_Å": "C 0.000 0.000 0.000; Cl 0.918 0.277 -1.392; I 1.013 -1.303 1.275", "run_times": ["ωB97X-D3(BJ) relaxations of a neutral species, with its vibrations, and its single points in four functionals and with spin–orbit coupling, and its ions at that structure, its Hartree–Fock orbitals and its dipole in small fields, in PySCF (3 atoms): 301 s on 4 vCPUs (AMD EPYC).", "a repeat of a neutral's Hartree–Fock orbitals, in PySCF (3 atoms): 7 s on 16 vCPUs (AMD EPYC).", "ωB97X-D3(BJ) single points of a neutral and its cation, with the neutral's Hartree–Fock orbitals and G0W0 levels, in PySCF (3 atoms): 21 s on 4 vCPUs (AMD EPYC)."]}